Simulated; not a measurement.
{"material": "amorphous SiO₂/largely crystalline HfO₂ with an oxide layer of 75% B and 25% Sn", "family": "dipole layers between amorphous silica and largely crystalline hafnia", "design": {"dopant": "Sn", "codopant": "B", "share": 75}, "added_cations_1e14_per_cm2": {"B": 5.44, "Sn": 1.81}, "method": "Learned potentials made this structure. NEP89 quenched the two films, and PET-MAD relaxed them, and then, with every mass set to 25 u, melted the middle of the stack at 5000 K, held it at 3200 K for 4.5 ps, cooled it to 1400 K in 9 ps and then to 100 K, and relaxed it. r²SCAN at 500 eV (PAW, Γ point, dipole correction) then relaxed it for up to 12 steps, towards 0.12 eV/Å. Atoms tagged 0 stayed where the potentials put them, and those tagged 2 moved as one body. The undoped stacks' and crystalline oxides' values were calculated beforehand in the DFT code, with the same PAW files. A threshold shift is the vacuum step of a blank, which is the same stack with a layer of HfO₂, less this stack's.", "check_against_measurements": "This method missed its check: for six elements, differences between mean shifts were 0.32 V off, where 0.25 was allowed and predicting no change gives 0.44. That supports a large change's direction, and not its size. The other quantities are unchecked. No measured shift was compared for B. No measured shift was compared for Sn.", "limits": "There is no silicon channel, gate metal or fixed charge, and the layer was put at the interface by hand. The potentials have no explicit long-range electrostatics. PET-MAD's energies favour large dipoles more than r²SCAN's do, so it probably exaggerates differences between layers. The slab's free faces can set its gap. The melt's height is fixed by an assumed volume for each oxide, which the added thickness mostly repeats.", "note": "This is one small glass. Its step scatters from glass to glass by 0.6 to 1.2 V, depending on the layer, so only the mean of many is a prediction. A state's shares are as the DFT code divides it among the atoms, and another division would give other shares.", "zero_of_the_shifts": "The blank only adds HfO₂ to HfO₂, which should shift nothing, yet its vacuum step lies 0.26 ± 0.05 V from that of the stack with no layer, for an unknown cause. So the zero of these shifts is unsure by about that much, and those from the blank were mostly more negative than the measured ones. This layer's mean shift is negative from the blank and positive from the stack with no layer, so the calculation doesn't show which way it moves a threshold.", "threshold_shift_of_all_cells_V": {"mean": -0.013, "standard_error": 0.08, "cells": 111, "mean_from_the_stack_with_no_layer": 0.24}, "left_out_of_the_mean_because": "the gap was under 0.2 eV", "r2SCAN": {"vacuum_step_hafnia_less_silica_eV": -1.487, "slab_gap_eV": 0.037, "highest_filled_state_shares": {"O": 0.84, "Si": 0.0, "Hf": 0.03, "Sn": 0.11, "B": 0.02}, "lowest_empty_state_shares": {"O": 0.96, "Si": 0.0, "Hf": 0.04, "Sn": 0.0, "B": 0.0}, "threshold_shift_V": -0.131, "largest_force_left_eV_per_angstrom": 0.069, "dopants": {"B": {"effective_coordination_number": 2.97, "oxygen_bond_angstrom": 1.374, "share_of_its_oxygens_on_Si": 0.19, "share_of_its_oxygens_on_Hf": 0.5}, "Sn": {"effective_coordination_number": 3.44, "oxygen_bond_angstrom": 2.039, "share_of_its_oxygens_on_Si": 0.17, "share_of_its_oxygens_on_Hf": 0.33}}, "Si_O_Si_bridges": 46, "oxygens_on_one_Si": 4, "O_O_bonds": 0}, "structure_from_the_learned_potentials": {"cell_angstrom": [10.5, 10.5, 29.0], "elements": "O O O O Si O Si O O O O O Si O O Si Si Si O Si Si O O O Si O Si O O Si O O O Si O O O O O Si Si O O Si O O O O O Si Si O O O O O O Si Si O Si O O O Si Si O O Si O O Si O O Hf Hf O O O O O O O O O Hf Hf O Hf O Hf Hf Hf Hf O O Hf O Hf O O O O O O O O Hf Hf O Hf Hf Hf O O O Hf O O O O O O Hf O Hf O O O O O O Hf Hf O O O Hf O O O O Hf Hf O O O O Sn O B B O O B O B B Sn O O O O O B", "tags": "101100001101111010111001000011101101111100010001011101000000111001010010112112121122211212111222212212111212222211222221211211111212212111122212111111111111111111111", "positions_angstrom": [[3.347, 8.708, 13.141], [8.443, 6.073, 7.942], [6.264, 4.751, 12.408], [5.41, 9.919, 12.061], [9.724, 2.888, 8.423], [2.887, 0.908, 8.127], [4.263, 3.494, 7.095], [10.034, 6.24, 5.932], [0.625, 9.373, 10.28], [1.656, 0.107, 12.292], [4.219, 4.968, 6.428], [10.053, 6.606, 10.287], [3.514, 1.796, 9.406], [4.631, 5.682, 10.513], [1.687, 4.958, 14.503], [7.697, 0.242, 5.953], [1.404, 1.668, 11.827], [8.454, 5.959, 6.308], [7.374, 1.202, 11.439], [2.08, 4.422, 13.052], [4.931, 5.611, 12.112], [3.634, 6.554, 8.29], [2.22, 6.694, 6.126], [10.277, 1.691, 11.686], [1.938, 1.7, 7.041], [7.77, 4.581, 5.718], [6.352, 8.117, 6.212], [4.83, 7.526, 6.068], [7.83, 5.396, 10.379], [6.059, 0.366, 10.908], [8.494, 3.458, 11.934], [3.028, 2.708, 6.339], [8.901, 8.788, 9.072], [9.083, 5.652, 9.383], [8.655, 2.882, 7.235], [8.985, 2.032, 9.58], [4.043, 8.242, 10.52], [3.615, 4.915, 12.764], [2.295, 1.944, 10.483], [8.763, 2.06, 11.188], [7.491, 9.409, 8.596], [9.236, 10.458, 5.509], [0.541, 7.594, 8.026], [0.631, 9.362, 11.925], [6.641, 9.567, 5.48], [3.904, 3.24, 8.687], [10.012, 4.357, 9.058], [6.617, 9.82, 9.84], [6.643, 8.289, 7.795], [3.643, 6.79, 9.87], [7.813, 4.919, 11.941], [5.263, 7.149, 12.558], [7.672, 0.173, 7.587], [0.926, 7.791, 12.235], [0.144, 10.117, 7.794], [0.609, 8.67, 5.625], [5.844, 3.1, 6.924], [0.024, 8.908, 8.874], [0.727, 7.261, 6.426], [7.322, 1.73, 5.4], [0.866, 6.5, 11.245], [1.891, 2.804, 12.885], [2.118, 6.53, 10.259], [1.306, 0.767, 5.869], [0.179, 10.134, 6.164], [4.528, 8.54, 12.078], [0.671, 2.4, 7.842], [8.601, 5.959, 12.902], [3.73, 6.478, 6.692], [7.495, 7.1, 5.666], [4.853, 1.232, 10.175], [7.357, 3.101, 6.307], [10.092, 3.563, 17.971], [10.492, 1.743, 19.984], [7.386, 6.998, 23.171], [0.928, 3.554, 19.461], [7.506, 5.27, 19.731], [8.533, 1.748, 23.599], [5.062, 3.561, 17.867], [8.86, 3.499, 21.786], [7.6, 1.906, 19.531], [10.171, 8.663, 19.981], [3.283, 5.244, 23.597], [0.886, 3.495, 21.594], [0.847, 8.747, 23.552], [0.687, 10.318, 19.314], [8.801, 1.735, 17.797], [8.535, 8.746, 23.6], [6.33, 3.534, 19.457], [6.134, 3.5, 21.587], [3.461, 9.014, 18.593], [3.97, 1.734, 17.991], [3.627, 5.16, 18.28], [7.386, 3.498, 23.173], [3.289, 8.751, 23.596], [6.093, 8.749, 23.541], [4.725, 8.75, 22.066], [1.124, 8.775, 17.733], [9.977, 8.748, 22.077], [3.288, 1.748, 23.595], [4.258, 1.45, 16.004], [3.605, 3.498, 21.778], [10.428, 6.517, 17.704], [6.237, 5.673, 15.811], [4.901, 8.569, 19.942], [3.609, 6.998, 21.786], [5.732, 2.808, 14.736], [4.725, 1.75, 22.066], [7.389, 10.496, 23.173], [0.844, 1.749, 23.554], [9.976, 1.749, 22.078], [2.138, 3.496, 23.176], [6.55, 10.483, 19.326], [5.324, 6.689, 17.764], [8.858, 7.001, 21.781], [6.088, 5.249, 23.543], [2.138, 6.998, 23.177], [6.135, 6.996, 21.585], [0.888, 7.001, 21.592], [4.934, 5.216, 19.95], [3.608, 0.001, 21.779], [2.533, 0.427, 18.613], [10.303, 0.556, 17.698], [2.143, 10.497, 23.178], [2.189, 8.828, 20.064], [6.437, 7.074, 19.511], [9.45, 7.022, 14.844], [6.316, 0.549, 15.101], [5.001, 1.828, 19.856], [0.841, 5.252, 23.545], [2.912, 7.109, 18.286], [8.531, 5.251, 23.596], [4.722, 5.247, 22.068], [7.093, 3.876, 15.656], [6.092, 1.751, 23.54], [8.176, 1.927, 15.746], [10.153, 5.279, 19.959], [8.96, 5.237, 18.297], [2.093, 5.275, 19.63], [8.861, 10.498, 21.787], [0.887, 10.497, 21.597], [6.136, 10.497, 21.587], [1.122, 7.156, 19.415], [9.972, 5.251, 22.072], [2.558, 3.179, 18.368], [1.93, 7.161, 15.38], [8.524, 10.288, 14.678], [3.094, 5.266, 16.342], [2.794, 9.188, 14.988], [9.776, 9.713, 12.761], [7.672, 0.738, 15.206], [8.943, 5.907, 14.269], [7.609, 3.75, 17.609], [7.613, 6.682, 17.531], [9.679, 9.815, 14.141], [0.272, 9.418, 14.92], [5.393, 1.596, 15.276], [2.291, 5.781, 15.44], [0.165, 7.828, 16.222], [8.713, 4.723, 14.912], [7.597, 0.186, 17.691], [0.99, 5.1, 12.034], [7.431, 8.722, 19.606], [4.966, 10.352, 18.069], [6.392, 6.37, 16.947]]}, "structure_after_r2SCAN": {"cell_angstrom": [10.5, 10.5, 29.0], "elements": "O O O O Si O Si O O O O O Si O O Si Si Si O Si Si O O O Si O Si O O Si O O O Si O O O O O Si Si O O Si O O O O O Si Si O O O O O O Si Si O Si O O O Si Si O O Si O O Si O O Hf Hf O O O O O O O O O Hf Hf O Hf O Hf Hf Hf Hf O O Hf O Hf O O O O O O O O Hf Hf O Hf Hf Hf O O O Hf O O O O O O Hf O Hf O O O O O O Hf Hf O O O Hf O O O O Hf Hf O O O O Sn O B B O O B O B B Sn O O O O O B", "tags": "101100001101111010111001000011101101111100010001011101000000111001010010112112121122211212111222212212111212222211222221211211111212212111122212111111111111111111111", "positions_angstrom": [[3.344, 8.656, 13.176], [8.443, 6.073, 7.942], [6.17, 4.611, 12.368], [5.388, 9.833, 12.048], [9.724, 2.888, 8.423], [2.887, 0.908, 8.127], [4.263, 3.494, 7.095], [10.034, 6.24, 5.932], [0.668, 9.316, 10.271], [1.672, 0.022, 12.278], [4.219, 4.968, 6.428], [9.976, 6.571, 10.327], [3.509, 1.788, 9.398], [4.543, 5.595, 10.527], [1.539, 4.714, 14.485], [7.697, 0.242, 5.953], [1.383, 1.564, 11.783], [8.454, 5.959, 6.308], [7.364, 1.101, 11.426], [2.005, 4.296, 13.007], [4.853, 5.518, 12.115], [3.634, 6.554, 8.29], [2.22, 6.694, 6.126], [10.253, 1.57, 11.669], [1.938, 1.7, 7.041], [7.77, 4.581, 5.718], [6.352, 8.117, 6.212], [4.83, 7.526, 6.068], [7.779, 5.287, 10.351], [6.02, 0.306, 10.9], [8.444, 3.344, 11.938], [3.028, 2.708, 6.339], [8.902, 8.814, 9.107], [9.044, 5.618, 9.382], [8.655, 2.882, 7.235], [8.984, 2.015, 9.568], [3.955, 8.153, 10.566], [3.532, 4.859, 12.811], [2.265, 1.894, 10.452], [8.746, 1.963, 11.166], [7.491, 9.409, 8.596], [9.236, 10.458, 5.509], [0.541, 7.594, 8.026], [0.68, 9.262, 11.9], [6.641, 9.567, 5.48], [3.904, 3.24, 8.687], [10.012, 4.357, 9.058], [6.56, 9.781, 9.812], [6.643, 8.289, 7.795], [3.579, 6.717, 9.868], [7.721, 4.781, 11.894], [5.22, 7.05, 12.569], [7.672, 0.173, 7.587], [0.979, 7.692, 12.21], [0.144, 10.117, 7.794], [0.609, 8.67, 5.625], [5.844, 3.1, 6.924], [0.024, 8.908, 8.874], [0.727, 7.261, 6.426], [7.322, 1.73, 5.4], [0.829, 6.409, 11.212], [1.868, 2.688, 12.848], [2.046, 6.412, 10.189], [1.306, 0.767, 5.869], [0.179, 10.134, 6.164], [4.508, 8.456, 12.089], [0.671, 2.4, 7.842], [8.477, 5.785, 12.913], [3.73, 6.478, 6.692], [7.495, 7.1, 5.666], [4.828, 1.208, 10.193], [7.357, 3.101, 6.307], [10.028, 3.17, 17.846], [10.392, 1.354, 19.82], [7.28, 6.6, 23.05], [0.855, 3.182, 19.357], [7.454, 4.866, 19.609], [8.428, 1.351, 23.478], [4.983, 3.171, 17.76], [8.754, 3.102, 21.665], [7.515, 1.518, 19.412], [10.077, 8.276, 19.836], [3.178, 4.847, 23.476], [0.78, 3.098, 21.472], [0.741, 8.35, 23.431], [0.655, 9.95, 19.259], [8.739, 1.386, 17.725], [8.429, 8.349, 23.478], [6.254, 3.153, 19.35], [6.028, 3.103, 21.466], [3.375, 8.642, 18.444], [3.899, 1.362, 17.854], [3.549, 4.76, 18.148], [7.28, 3.101, 23.052], [3.184, 8.354, 23.474], [5.987, 8.352, 23.419], [4.62, 8.353, 21.945], [1.088, 8.44, 17.661], [9.871, 8.351, 21.956], [3.183, 1.351, 23.474], [4.222, 1.048, 15.863], [3.499, 3.101, 21.657], [10.363, 6.171, 17.588], [6.146, 5.262, 15.715], [4.823, 8.163, 19.803], [3.504, 6.601, 21.665], [5.726, 2.396, 14.62], [4.619, 1.353, 21.945], [7.283, 10.099, 23.051], [0.739, 1.352, 23.433], [9.871, 1.352, 21.957], [2.033, 3.099, 23.055], [6.447, 10.135, 19.256], [5.215, 6.312, 17.647], [8.752, 6.604, 21.66], [5.983, 4.852, 23.422], [2.033, 6.601, 23.056], [6.03, 6.599, 21.464], [0.782, 6.604, 21.471], [4.88, 4.861, 19.808], [3.503, -0.397, 21.658], [2.466, 0.044, 18.486], [10.23, 0.129, 17.602], [2.038, 10.1, 23.057], [2.106, 8.441, 19.953], [6.333, 6.61, 19.398], [9.335, 6.814, 14.828], [6.304, 0.138, 15.037], [4.927, 1.422, 19.719], [0.735, 4.855, 23.423], [2.798, 6.734, 18.176], [8.425, 4.853, 23.475], [4.617, 4.85, 21.947], [7.069, 3.511, 15.518], [5.987, 1.354, 23.418], [8.127, 1.546, 15.693], [10.083, 4.901, 19.808], [8.898, 4.856, 18.141], [2.034, 4.884, 19.519], [8.756, 10.101, 21.666], [0.782, 10.1, 21.476], [6.031, 10.1, 21.465], [1.033, 6.72, 19.319], [9.867, 4.854, 21.951], [2.481, 2.789, 18.261], [1.917, 6.88, 15.355], [8.547, 9.905, 14.697], [3.064, 4.932, 16.23], [2.796, 8.954, 15.024], [9.811, 9.568, 12.74], [7.658, 0.34, 15.141], [8.849, 5.686, 14.246], [7.536, 3.36, 17.489], [7.502, 6.292, 17.446], [9.715, 9.537, 14.106], [0.324, 9.124, 14.87], [5.383, 1.188, 15.156], [2.225, 5.496, 15.377], [0.134, 7.515, 16.12], [8.673, 4.493, 14.911], [7.592, -0.256, 17.622], [0.934, 5.007, 12.006], [7.305, 8.342, 19.555], [4.912, 9.978, 17.956], [6.289, 5.982, 16.832]]}, "run_times": ["melt and quench of 2 cells with the learned potential PET-MAD, 64 runs (165 atoms): 3,891 to 7,274 s each on 4 vCPUs (AMD EPYC).", "r²SCAN relaxation, 127 runs (165 atoms): 132 to 909 s each on 16 vCPUs (AMD EPYC, Intel Xeon).", "HSE06 single point, 4 runs (165 atoms): 714 to 772 s each on 16 vCPUs (Intel Xeon)."]}